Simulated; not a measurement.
{"step": "Al(CH3)ClI* → Al(CH3)I* + Cl*", "face": "γ-TiAl(110)", "about": "Part of a network of reactions for the thermal atomic layer deposition of TiAl on itself. The slab was cut from the crystal at rev-vdW-DF2's lattice (a = 2.808, c = 4.064 Å), and is 8.4 Å thick, with its lowest 57% of atoms held and Al outermost. Its indices are those of the usual four-atom cell, whose a is √2 times that one. In rev-vdW-DF2 it had the lowest surface energy, by only 1 to 3%, of 8 endings of 5 low-index faces that aren't polar, each in its smallest cell, at chemical potentials midway between those of the film's equilibria with its two neighbouring solids. In rev-vdW-DF2's tests of this slab with Cl, CO and an adatom, a finer k-mesh than the energies' moved an energy of adsorption by up to 0.02 eV (1.3%), a wider cell (where the site was the same) by 0.02 eV (1.4%), and more held layers by 0.09 eV (6.0%), where the percentages are of those energies' mean size. The film is taken to be this form of the crystal, though it may grow in another, or be amorphous. The clean slab has no moment in rev-vdW-DF2, but r²SCAN+rVV10 has a magnetic state that is 5 meV an atom lower, which isn't used.", "method": "Plane-wave PAW DFT in our DFT code. rev-vdW-DF2 made the structures and vibrations, from starts that learned potentials proposed, and r²SCAN+rVV10, optB88-vdW and RPBE are single points on those structures. optB88-vdW is close kin to rev-vdW-DF2, so their agreement shows little, and RPBE has no dispersion, so it binds large fragments too weakly. A star marks what is adsorbed. Each fragment is alone in its cell on a clean face, where a film that grows is crowded and rough. Energies are electronic, with no zero-point energy unless they say so. The slab is Al48Ti36, with its lowest 48 atoms held, in a cell of 1.37 nm² by 25 Å, with a dipole correction. Its k-mesh is 2×2 shifted for structures and 3×3 for energies, which are extrapolated from a Gaussian smearing of 0.2 eV. Each energy had a search for lower electronic states. rev-vdW-DF2's also tested for a magnet, and the other methods have spin only where it found one. Wavenumbers are with the slab held still, so by the reduced mass the stretch of a bond to one of its atoms is too low, by up to about half where that atom is much the lighter. Reactants and products are each at their lowest found, and apart, from runs that aren't among those timed here. Free molecules and solids were relaxed in rev-vdW-DF2 too, in cells and meshes of their own, and each method has one cutoff for them and the slab. Atoms count as bonded within 1.22 times the sum of their covalent radii plus 0.1 Å, and hollows of different stacking aren't told apart.", "search": "The learned potential PET-MAD began 18 scans and 40 guesses with the bonds half made, and refined the lowest, which it also tried at 24 other places. Another learned potential climbed from 32 copies of the lowest tops. DFT tried 2 of the lowest paths, and a lower one may exist. Moves between sites and conformers are taken to be faster than the step. One calculator jumped between all these structures, which is the likely cause of any warning on its trajectory's energy.", "known_errors": ["Against 15 barriers of small molecules on Ru, Rh, Ir and NiAl, derived from measurements (three are those of functionals that match molecular beams, one of them RPBE), the mean absolute error was 0.41 eV (46% of the mean size) in rev-vdW-DF2, 0.50 (55%) in r²SCAN+rVV10, 0.35 (39%) in optB88-vdW and 0.16 (18%) in RPBE. On average rev-vdW-DF2 put the 7 from the gas 0.56 eV (77%) too low, the 5 splittings on the surface 0.29 eV (31%) too low and the 3 recombinations 0.28 eV (22%) too high. In rev-vdW-DF2, 29 differences between them of over 0.2 eV (0.87 on average) were 58% off, and 86% had the right sign. So rev-vdW-DF2 missed our pass mark (0.2 eV and 25%, with differences under 50% off and 85% right in sign). RPBE met it. Trends between faces are barely tested. No measured case had a halogen, a precursor or a large ligand, or was on Mo or a silicide.", "In all 26 whole reactions that were checked against tabulated enthalpies (of metal halides, carbonyls and RuO₄), all four methods put the way from the gaseous precursor to the film too far uphill, by a mean 1.6 to 1.9 eV a molecule (47% to 57% of the mean size). Their spread doesn't show this error, and how it's shared among the steps is unknown.", "A random 162 steps were searched again on PET-MAD alone, about three times as hard and from another seed. In rev-vdW-DF2 its top was over 0.1 eV lower (about 14% of a typical barrier) in 24, and that much higher in 11. Only 10 of the lower ones were converged saddles that lead to the products, and those were at most 0.5 eV lower.", "As a test of the program alone, VASP made r²SCAN+rVV10 single points on the same structures for 1099 steps of smaller fragments without spin. Its barriers differed from our DFT code's by a mean 0.004 eV (0.6% of their mean size), and by at most 0.03."], "outcome": "The top is a saddle that was converged on DFT's forces, with a negative curvature along its mode. DFT relaxations from its two sides gave the structures before and after it. Those could stop at 0.05 eV/Å, so either may be a shelf and no true minimum.", "top_above_the_reactants_eV": {"rev-vdW-DF2": 0.2, "r²SCAN+rVV10": 0.24, "optB88-vdW": 0.2, "RPBE": 0.2, "range": "0.04 eV, 19% of their mean size (0.04 eV without RPBE)"}, "top_above_the_free_molecule_eV": {"rev-vdW-DF2": -1.62, "r²SCAN+rVV10": -1.71, "optB88-vdW": -1.62, "RPBE": -0.78, "range": "0.93 eV, 65% of their mean size (0.09 eV without RPBE)", "signs": "agree"}, "reaction_energy_eV": {"rev-vdW-DF2": 0.16, "r²SCAN+rVV10": 0.19, "optB88-vdW": 0.18, "RPBE": 0.12, "range": "0.07 eV, 43% of their mean size (0.03 eV without RPBE)", "signs": "agree"}, "rates": {"about": "By transition-state theory, at kT/h over the highest in free energy of the top and the two sides, with no tunnelling, diffusion or count of equivalent paths. Where two fragments meet, a constant is per site, and is to be multiplied by both coverages. The adsorbate's atoms vibrate harmonically on a rigid slab, with imaginary modes and those under 50 cm⁻¹ raised to that, which understates the entropy of what is loosely bound.", "°C": [200, 300, 400], "forward": {"rev-vdW-DF2_zero_point_change_to_the_top_eV": -0.01, "rev-vdW-DF2_prefactor_over_the_top_at_300_°C_per_s": "5.0e+12", "log10_rate_constant_per_s": {"rev-vdW-DF2": [10.7, 11.1, 11.3], "r²SCAN+rVV10": [10.2, 10.7, 11.0], "optB88-vdW": [10.6, 11.0, 11.3], "RPBE": [10.7, 11.0, 11.3], "range": [0.5, 0.4, 0.3], "range_without_RPBE": [0.5, 0.4, 0.3]}}, "backward": {"rev-vdW-DF2_zero_point_change_to_the_top_eV": -0.01, "rev-vdW-DF2_prefactor_over_the_top_at_300_°C_per_s": "2.7e+12", "log10_rate_constant_per_s": {"rev-vdW-DF2": [12.1, 12.1, 12.2], "r²SCAN+rVV10": [11.9, 12.0, 12.1], "optB88-vdW": [12.2, 12.2, 12.3], "RPBE": [11.6, 11.7, 11.8], "range": [0.6, 0.5, 0.5], "range_without_RPBE": [0.3, 0.2, 0.2]}}, "from_the_gas": {"about": "Of an ideal gas that is trapped at every collision, and then either leaves or takes this step, on 15 sites a nm².", "collisions_per_site_and_s_at_10_Pa": [5600.0, 5100.0, 4700.0], "log10_chance_per_collision": {"rev-vdW-DF2": [0.0, 0.0, 0.0], "r²SCAN+rVV10": [0.0, 0.0, 0.0], "optB88-vdW": [0.0, 0.0, 0.0], "RPBE": [0.0, 0.0, -0.1], "range": [0.0, 0.0, 0.1], "range_without_RPBE": [0.0, 0.0, 0.0]}}}, "in_rev-vdW-DF2": {"apart": {"Al(CH3)ClI*": "Al to 4 Al and 1 Ti; Cl to 1 Al; I to 1 Al", "Al(CH3)I*": "Al to 4 Al and 1 Ti; I to 1 Al", "Cl*": "Cl to 2 Al"}, "along_the_path": {"before": {"eV_against_the_top_on_the_structures_mesh": -0.19, "parting_Al1–Cl6_Å": 2.42, "bonded": "Al to 4 Al and 1 Ti; Cl to 1 Al; I to 1 Al"}, "top": {"eV_against_the_top_on_the_structures_mesh": 0.0, "parting_Al1–Cl6_Å": 3.28, "bonded": "Al to 4 Al and 1 Ti; Cl to 1 Al; I to 1 Al"}, "after": {"eV_against_the_top_on_the_structures_mesh": -0.07, "parting_Al1–Cl6_Å": 3.7, "bonded": "Al to 4 Al and 1 Ti; Cl to 2 Al; I to 1 Al"}}, "at_the_top": {"bonds_to_the_slab_Å": {"Al1–Ti(s)": [2.66], "Al1–Al(s)": [2.85, 2.9, 2.91, 2.94], "Cl6–Al(s)": [2.27], "I7–Al(s)": [2.72]}, "own_bonds_Å": {"Al1–C2": 1.98, "C2–H3": 1.1, "C2–H4": 1.1, "C2–H5": 1.1, "Al1–I7": 2.9}, "bader_charge_e": -1.31, "bader_charges_e": {"Al1": 0.94, "C2": -0.71, "H3": 0.02, "H4": -0.02, "H5": 0.01, "Cl6": -0.83, "I7": -0.72}, "work_function_eV": {"clean": 4.29, "with_it": 4.73}, "d_band_centre_of_the_bonded_atoms_when_clean_eV": 1.13, "largest_move_of_a_slab_atom_Å": 0.18, "wavenumbers_cm-1": "59i 19 34 60 66 96 115 132 141 188 206 248 605 629 656 1165 1383 1386 2916 2987 3017", "structure_Å": "Al1 0.00 0.00 1.42; C2 -0.66 0.91 3.05; H3 -0.96 0.17 3.80; H4 -1.52 1.57 2.85; H5 0.14 1.53 3.47; Cl6 -2.09 -2.41 2.21; I7 2.00 -1.53 2.86; Ti(s) -0.01 -0.14 -1.24; Al(s) 2.10 -1.55 0.14; Al(s) -2.17 -1.51 0.13; Al(s) 2.09 1.28 -0.02; Al(s) -2.16 1.27 -0.04"}}, "notes": ["No barrier was sought between the gas and its adsorbed state."], "run_times": ["a search for a fragment's poses with the learned potential PET-MAD (91 atoms): 591 s on 16 vCPUs (Intel Xeon).", "a search for a step's saddles with the learned potential PET-MAD (91 atoms): 767 s on 16 vCPUs (Intel Xeon).", "rev-vdW-DF2 search for a saddle and its ends in our DFT code, with the learned potential PET-MAD choosing the steps, 2 runs (91 atoms): 258 to 316 s each on 16 vCPUs (AMD EPYC).", "rev-vdW-DF2 relaxation of a slab in our DFT code (84 atoms): 24 s on 16 vCPUs (AMD EPYC).", "rev-vdW-DF2 single point on a slab in our DFT code, with a search for lower electronic states, 3 runs (84 to 91 atoms): 22 to 318 s each on 16 vCPUs (AMD EPYC).", "r²SCAN+rVV10 single point on a slab in our DFT code, with a search for lower electronic states, 2 runs (84 to 91 atoms): 85 to 164 s each on 16 vCPUs (AMD EPYC).", "optB88-vdW single point on a slab in our DFT code, with a search for lower electronic states, 2 runs (84 to 91 atoms): 35 to 56 s each on 16 vCPUs (AMD EPYC).", "RPBE single point on a slab in our DFT code, with a search for lower electronic states, 2 runs (84 to 91 atoms): 26 to 39 s each on 16 vCPUs (AMD EPYC).", "searches for saddles and their ends with a learned potential, and not DFT (91 atoms): 7 s on one shared H100.", "rev-vdW-DF2 force constants of an adsorbate by finite differences in our DFT code, 2 runs (91 atoms): 256 to 467 s each on 16 vCPUs (AMD EPYC)."]}